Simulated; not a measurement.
{"formula": "BaAuZn2Al", "space_group": "I4mm", "property": "relaxed structure and formation energy", "method": {"name": "r²SCAN", "program": "dft", "known_error": "On alloys and other crystals with few anions or none in our tests, it missed measured formation enthalpies by 0.05 eV per atom and volumes by 1.5% on average. Its competing phases and elements may have used any of our builds. Put on one zero, their energies agreed within 0.13 meV per atom in nine of ten, but about one magnetic run in fifty ended in another state."}, "notes": ["A learned potential took the relaxation's first steps, and DFT finished it. No distortion of lower symmetry was looked for, except any that an order of spins or orbitals brings, so the crystal may be unstable against one.", "The values with spin–orbit coupling rest on a further run, with no atom moved. All the others leave it out.", "The hull is built from a list of measured and predicted phases of these elements, in the same method. Most of those were relaxed by a learned potential and then loosely by DFT, which in a few left the potential's cell as it was.", "In our tests the cohesive energies of 22 transition metals missed by 0.4 eV per atom on average, and a compound carries its elements' errors in proportion.", "The states at the Fermi level are averaged over about 0.1 eV.", "The formation energy is relative to bcc Ba, fcc Au, hcp Zn and fcc Al.", "Our list of phases has no other structure of this formula, so none was compared."], "structure": {"cell": {"a": 4.652, "c": 10.433}, "sites": [["Ba", "2a", 0, 0, 0], ["Au", "2a", 0, 0, 0.3813], ["Zn", "4b", 0, 0.5, 0.2474], ["Al", "2a", 0, 0, 0.6292]], "relaxed_in": "r²SCAN", "before_relaxation": {"source": "a calculated one from the Open Quantum Materials Database", "space_group": "I4mm", "cell": {"a": 4.623, "c": 10.774}, "sites": [["Ba", "2a", 0, 0, 0], ["Au", "2a", 0, 0, 0.3861], ["Zn", "4b", 0, 0.5, 0.2466], ["Al", "2a", 0, 0, 0.6288]]}}, "values": {"formation_energy_eV_per_atom": -0.394, "energy_above_hull_meV_per_atom": 97, "cohesive_energy_eV_per_atom": 2.79, "band_gap_eV": 0.0, "states_at_fermi_level_per_eV_per_atom": 0.58, "unenhanced_sommerfeld_coefficient_mJ_per_K2_per_mol_of_atoms": 1.37, "density_g_per_cm3": 7.24, "volume_Å3_per_atom": 22.58, "magnetic_order": "none", "formation_energy_with_spin_orbit_eV_per_atom": -0.402, "band_gap_with_spin_orbit_eV": 0.0, "states_at_fermi_level_with_spin_orbit_per_eV_per_atom": 0.53, "dimensions_of_bonding": 3, "is_polar": true, "nearest_neighbours_Å": {"Au–Al": 2.59, "Zn–Al": 2.63, "Ba–Zn": 3.47}, "neighbours": {"Ba": "8 Zn (4 at 3.47 and 4 at 3.51 Å), 4 Au at 3.52 Å and 4 Al at 3.56 Å", "Au": "1 Al at 2.59 Å, 4 Zn at 2.71 Å and 4 Ba at 3.52 Å", "Zn": "2 Al at 2.63 Å, 2 Au at 2.71 Å, 4 Zn at 3.29 Å and 4 Ba (2 at 3.47 and 2 at 3.51 Å)", "Al": "1 Au at 2.59 Å, 4 Zn at 2.63 Å and 4 Ba at 3.56 Å"}, "lowest_mixture_of_other_formulas": [{"formula": "BaZn13", "space_group": "Fm-3c", "share_of_atoms": 0.431, "formation_energy_eV_per_atom": -0.216, "structure_is_from": "the Materials Project"}, {"formula": "BaAuAl", "space_group": "P2_13", "share_of_atoms": 0.415, "formation_energy_eV_per_atom": -0.702, "structure_is_from": "OQMD"}, {"formula": "BaAu2Al2", "space_group": "C2/c", "share_of_atoms": 0.154, "formation_energy_eV_per_atom": -0.689, "structure_is_by_analogy": true}], "energy_above_that_mixture_meV_per_atom": 97}, "notes_on_the_results": {"notes": ["No lower state came from starting with parallel spins."]}, "run_times": {"relaxation_and_ground_state": ["The learned potential PET-MAD, first guess at the structure, which DFT may not use (5 atoms): 19 s on 4 vCPUs (Intel Xeon).", "r²SCAN single point, 5 runs (5 atoms): from 11 s (75 k-points, spin-polarised) to 26 s (864 k-points) on 4 vCPUs (Intel Xeon), summing to 89 s.", "r²SCAN relaxation (5 atoms, 400 k-points, 5 steps): 22 s on 4 vCPUs (Intel Xeon).", "r²SCAN single point with band energies (5 atoms, 400 k-points, bands at 199 k-points): 41 s on 4 vCPUs (Intel Xeon).", "r²SCAN single point with density of states (5 atoms, 243 k-points, 1,944-point k-mesh for the density of states): 27 s on 4 vCPUs (Intel Xeon).", "r²SCAN+SOC single point with density of states (5 atoms, 243 k-points, 1,944-point k-mesh for the density of states): 13 s on 16 vCPUs (AMD EPYC).", "Together these used 17 vCPU-minutes."]}}